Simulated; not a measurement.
{"material": "amorphous Ga₀.₅Ge₀.₅O₁.₅N₀.₁₇ on 4H-SiC", "family": "amorphous insulators on GaN and silicon carbide", "design": {"channel": "4H-SiC", "host": "Ge", "guest": "Ga", "share": 0.5, "nitrogen": 0.1}, "what": "one cell of amorphous Ga₀.₅Ge₀.₅O₁.₅N₀.₁₇", "formula": "Ga22Ge22N8O65", "method": "Quenched from the melt with the learned potential PET-MAD, which also gave the vibrations, and relaxed with its cell in r²SCAN (our DFT code). The gap with vibrations is from one snapshot, so its difference from the gap at rest is noisy. A gap is at Γ. It passes over one filled level for every 20 anions, and up to as many empty ones that are spread over fewer than ten atoms. The optical permittivity is from r²SCAN in VASP.", "check_against_measurements": {"summary": "Barriers for holes were compared with 18 photoemission values from three groups, mostly of simple oxides on GaN. A change of insulator within one group's values was 0.63 eV off, against 1.03 eV for predicting no change, but among the metal oxides alone it was hardly better than predicting no change. Barriers for electrons failed the same check (1.6 eV off, no better than no change), and oxynitrides, the interface's own dipole and the other properties are unchecked.", "properties": {"barrier for holes": {"bar": "missed, with an error in a change of 0.63 eV, where 0.5 was allowed and predicting no change gives 1.03", "least_change_taken_as_resolved": "0.65 eV"}}, "failed": {"barrier for electrons": "an error in a change of 1.63 eV, against a bar of 0.50 and 1.60 for predicting no change"}}, "caveats": ["By our own rule, a cell is partly crystallised if its cations' strongest Bragg peak is over half a perfect crystal's. Glassy ones have 0.15 to 0.4 of it, and some lie between.", "The hybrid's gaps of these glasses can miss those of real films by about 2 eV either way. Silica's is 9.9 eV against a measured 8.9 (Afanas'ev and Stesmans, 2000), and MgO's barriers on GaN are 2.3 eV for holes and 0.1 for electrons, against a measured 1.2 and 2.8 (Supardan and colleagues, 2019)."], "caution": "Some of these results are doubtful; see the notes after them.", "quench_ps": 15.0, "partly_crystallised": false, "density_g_cm3": 4.178, "optical_permittivity_zz": 3.128, "gap_ev": {"r2scan": 2.642, "hse06": 3.784, "dielectric_dependent_pbe0": 5.215, "dielectric_dependent_pbe0_with_vibrations": 4.919}, "cations": {"Ga": {"anions_around": 4.227, "median_bond_angstrom": 1.882}, "Ge": {"anions_around": 4.0, "median_bond_angstrom": 1.761}}, "largest_force_left_ev_angstrom": 0.023, "structure_from_learned_potential": {"lattice_angstrom": [[11.947, 0.0, 0.0], [0.0, 11.947, 0.0], [0.0, 0.0, 11.947]], "sites_fractional": [["O", 0.117, 0.8356, 0.5063], ["O", 0.7066, 0.1088, 0.6388], ["O", 0.5239, 0.3407, 0.3535], ["O", 0.5816, 0.3107, 0.001], ["Ga", 0.5478, 0.8715, 0.0794], ["Ga", 0.3238, 0.0051, 0.2145], ["Ga", 0.0555, 0.902, 0.1332], ["Ge", 0.6937, 0.8307, 0.403], ["O", 0.1951, 0.3748, 0.5704], ["O", 0.4751, 0.7705, 0.5616], ["O", 0.109, 0.2446, 0.3829], ["Ge", 0.6644, 0.207, 0.0593], ["Ge", 0.3021, 0.4586, 0.6214], ["O", 0.7469, 0.7656, 0.5348], ["Ga", 0.483, 0.4016, 0.0767], ["Ge", 0.9241, 0.5909, 0.7804], ["Ga", 0.4161, 0.2499, 0.297], ["O", 0.5892, 0.5594, 0.5511], ["O", 0.1936, 0.7969, 0.8189], ["Ga", 0.9151, 0.9775, 0.3627], ["O", 0.2496, 0.9865, 0.3618], ["Ga", 0.9687, 0.7264, 0.0013], ["O", 0.436, 0.0989, 0.2922], ["Ga", 0.4557, 0.6335, 0.508], ["O", 0.8915, 0.7245, 0.7324], ["O", 0.3266, 0.1934, 0.6883], ["Ga", 0.1984, 0.1284, 0.4281], ["O", 0.6871, 0.4857, 0.3592], ["O", 0.9037, 0.1037, 0.2844], ["O", 0.5639, 0.5043, 0.7677], ["O", 0.0729, 0.7396, 0.1168], ["O", 0.5717, 0.9513, 0.9555], ["O", 0.9175, 0.3279, 0.6166], ["Ga", 0.5831, 0.417, 0.6353], ["O", 0.2318, 0.2574, 0.9683], ["O", 0.2398, 0.127, 0.1715], ["N", 0.627, 0.9637, 0.4166], ["O", 0.2267, 0.4566, 0.34], ["O", 0.0982, 0.244, 0.7713], ["Ge", 0.8057, 0.8458, 0.1653], ["Ge", 0.0577, 0.9527, 0.5755], ["Ge", 0.4684, 0.04, 0.9002], ["O", 0.7391, 0.1545, 0.9264], ["Ge", 0.0997, 0.9054, 0.8337], ["N", 0.6611, 0.6904, 0.3573], ["O", 0.4324, 0.3724, 0.5984], ["O", 0.02, 0.8739, 0.9525], ["O", 0.4306, 0.5147, 0.9695], ["Ge", 0.7933, 0.1805, 0.2363], ["O", 0.9944, 0.1363, 0.9903], ["Ge", 0.7121, 0.5975, 0.4683], ["Ga", 0.4313, 0.6323, 0.0706], ["Ge", 0.1422, 0.3783, 0.4275], ["O", 0.5245, 0.1409, 0.8132], ["N", 0.8237, 0.7258, 0.0742], ["O", 0.0212, 0.9134, 0.7113], ["O", 0.9797, 0.6046, 0.9118], ["O", 0.4338, 0.7189, 0.7933], ["Ge", 0.3984, 0.2247, 0.5681], ["Ga", 0.2883, 0.5909, 0.3175], ["N", 0.807, 0.2622, 0.1035], ["Ge", 0.773, 0.788, 0.681], ["O", 0.3426, 0.754, 0.015], ["Ga", 0.1203, 0.1748, 0.9175], ["O", 0.8322, 0.555, 0.5359], ["O", 0.0181, 0.4576, 0.4443], ["O", 0.7887, 0.9254, 0.7202], ["O", 0.3085, 0.4934, 0.7603], ["Ge", 0.1663, 0.8622, 0.3719], ["O", 0.0131, 0.5282, 0.6818], ["N", 0.655, 0.1256, 0.1884], ["O", 0.6665, 0.8869, 0.1802], ["Ge", 0.6589, 0.343, 0.4028], ["Ga", 0.4288, 0.5587, 0.8231], ["O", 0.3243, 0.2277, 0.4379], ["O", 0.7696, 0.2657, 0.3537], ["Ga", 0.5865, 0.023, 0.5603], ["O", 0.4119, 0.1052, 0.0211], ["O", 0.9074, 0.9409, 0.1282], ["N", 0.9171, 0.9865, 0.5204], ["O", 0.3717, 0.9529, 0.8363], ["O", 0.3186, 0.576, 0.539], ["Ga", 0.5736, 0.5752, 0.2895], ["Ga", 0.6666, 0.1733, 0.7824], ["Ge", 0.69, 0.456, 0.8397], ["Ga", 0.5668, 0.0173, 0.273], ["Ga", 0.2295, 0.748, 0.1324], ["Ga", 0.3324, 0.8133, 0.8741], ["O", 0.9048, 0.1257, 0.7367], ["O", 0.1603, 0.045, 0.8349], ["O", 0.2261, 0.7422, 0.313], ["Ge", 0.9437, 0.465, 0.5677], ["Ga", 0.699, 0.6493, 0.03], ["O", 0.0451, 0.9104, 0.3001], ["O", 0.651, 0.735, 0.7429], ["Ge", 0.875, 0.2155, 0.9773], ["O", 0.6961, 0.5111, 0.9723], ["N", 0.1511, 0.0686, 0.5659], ["O", 0.8243, 0.8524, 0.322], ["O", 0.5176, 0.1554, 0.5358], ["O", 0.6774, 0.3441, 0.5454], ["Ga", 0.1904, 0.1313, 0.699], ["Ge", 0.8379, 0.0373, 0.6393], ["O", 0.3066, 0.6151, 0.1647], ["O", 0.6707, 0.3288, 0.7653], ["O", 0.4556, 0.9166, 0.1942], ["Ge", 0.5241, 0.7971, 0.6957], ["O", 0.5477, 0.9391, 0.683], ["O", 0.8008, 0.5122, 0.7637], ["Ge", 0.3159, 0.2077, 0.0764], ["Ge", 0.9547, 0.2637, 0.7407], ["O", 0.213, 0.9049, 0.1411], ["O", 0.4384, 0.6073, 0.3575], ["O", 0.8995, 0.3159, 0.8684], ["O", 0.5392, 0.5315, 0.1508], ["O", 0.5633, 0.7193, 0.0454], ["N", 0.3832, 0.3153, 0.1572]]}, "structure_after_r2scan": {"lattice_angstrom": [[12.156, 0.019, 0.068], [0.019, 11.868, 0.228], [0.068, 0.228, 11.806]], "sites_fractional": [["O", 0.115, 0.8343, 0.5156], ["O", 0.7083, 0.1077, 0.6299], ["O", 0.5218, 0.3399, 0.3458], ["O", 0.585, 0.3244, 0.995], ["Ga", 0.5513, 0.8786, 0.0761], ["Ga", 0.3209, 0.0004, 0.2137], ["Ga", 0.0535, 0.8922, 0.1366], ["Ge", 0.692, 0.8291, 0.4061], ["O", 0.1992, 0.3754, 0.5759], ["O", 0.4897, 0.7679, 0.5609], ["O", 0.1152, 0.2483, 0.3851], ["Ge", 0.6601, 0.2121, 0.0544], ["Ge", 0.3061, 0.4568, 0.6235], ["O", 0.7468, 0.7701, 0.5382], ["Ga", 0.4832, 0.4061, 0.0772], ["Ge", 0.9181, 0.5874, 0.7828], ["Ga", 0.4136, 0.2492, 0.2959], ["O", 0.5955, 0.553, 0.5537], ["O", 0.1978, 0.804, 0.8125], ["Ga", 0.9136, 0.9737, 0.3626], ["O", 0.2424, 0.9867, 0.361], ["Ga", 0.9662, 0.7169, 0.0094], ["O", 0.4274, 0.0959, 0.2926], ["Ga", 0.4662, 0.6324, 0.5092], ["O", 0.8934, 0.723, 0.7262], ["O", 0.3254, 0.1856, 0.6917], ["Ga", 0.2009, 0.128, 0.4326], ["O", 0.686, 0.48, 0.3571], ["O", 0.8957, 0.1008, 0.2796], ["O", 0.5572, 0.5022, 0.7715], ["O", 0.0722, 0.7285, 0.1233], ["O", 0.5727, 0.9542, 0.9444], ["O", 0.9209, 0.3263, 0.6087], ["Ga", 0.582, 0.41, 0.6414], ["O", 0.238, 0.2559, 0.954], ["O", 0.2438, 0.1171, 0.1479], ["N", 0.6232, 0.9622, 0.4147], ["O", 0.2411, 0.456, 0.3447], ["O", 0.0934, 0.2402, 0.7702], ["Ge", 0.8044, 0.8455, 0.1662], ["Ge", 0.0561, 0.9524, 0.58], ["Ge", 0.4736, 0.0477, 0.8879], ["O", 0.7378, 0.1581, 0.9241], ["Ge", 0.0989, 0.9043, 0.8382], ["N", 0.6647, 0.6887, 0.3578], ["O", 0.4327, 0.3683, 0.6018], ["O", 0.0225, 0.865, 0.9587], ["O", 0.4262, 0.5212, 0.9738], ["Ge", 0.7847, 0.1784, 0.2347], ["O", 0.992, 0.1421, 0.9952], ["Ge", 0.7148, 0.5862, 0.4641], ["Ga", 0.4315, 0.6385, 0.073], ["Ge", 0.1502, 0.3804, 0.4308], ["O", 0.5323, 0.1451, 0.7926], ["N", 0.8213, 0.7239, 0.0786], ["O", 0.0159, 0.9194, 0.7196], ["O", 0.9728, 0.6001, 0.9152], ["O", 0.4334, 0.7227, 0.7938], ["Ge", 0.3992, 0.2209, 0.5711], ["Ga", 0.2957, 0.5958, 0.3308], ["N", 0.8001, 0.2644, 0.1001], ["Ge", 0.7732, 0.7875, 0.6837], ["O", 0.3382, 0.7554, 0.0115], ["Ga", 0.1195, 0.1764, 0.9235], ["O", 0.8382, 0.554, 0.5263], ["O", 0.0317, 0.4664, 0.4449], ["O", 0.7867, 0.9246, 0.7246], ["O", 0.3099, 0.4928, 0.7624], ["Ge", 0.1628, 0.8592, 0.3774], ["O", 0.0072, 0.5219, 0.6869], ["N", 0.6473, 0.1288, 0.1867], ["O", 0.6681, 0.89, 0.175], ["Ge", 0.6515, 0.3355, 0.4024], ["Ga", 0.425, 0.561, 0.8245], ["O", 0.3247, 0.2274, 0.4404], ["O", 0.7603, 0.257, 0.3552], ["Ga", 0.5884, 0.0233, 0.5585], ["O", 0.4342, 0.1239, 0.0085], ["O", 0.9095, 0.9372, 0.1288], ["N", 0.9196, 0.9872, 0.5214], ["O", 0.3677, 0.9665, 0.8387], ["O", 0.3279, 0.577, 0.5377], ["Ga", 0.5765, 0.5773, 0.2884], ["Ga", 0.6757, 0.1747, 0.7744], ["Ge", 0.6832, 0.4593, 0.8432], ["Ga", 0.5596, 0.019, 0.2726], ["Ga", 0.2268, 0.7427, 0.1305], ["Ga", 0.333, 0.8218, 0.8694], ["O", 0.8922, 0.1288, 0.7383], ["O", 0.1565, 0.0439, 0.8445], ["O", 0.2251, 0.7395, 0.3259], ["Ge", 0.9492, 0.467, 0.5648], ["Ga", 0.6965, 0.6542, 0.032], ["O", 0.0422, 0.904, 0.3041], ["O", 0.6536, 0.7332, 0.7514], ["Ge", 0.8723, 0.2183, 0.9768], ["O", 0.694, 0.5183, 0.9733], ["N", 0.1508, 0.0669, 0.5715], ["O", 0.8206, 0.8525, 0.3237], ["O", 0.5148, 0.1531, 0.5293], ["O", 0.6684, 0.3349, 0.5461], ["Ga", 0.1893, 0.1284, 0.7044], ["Ge", 0.8379, 0.0365, 0.6384], ["O", 0.3119, 0.6191, 0.1737], ["O", 0.6732, 0.3334, 0.7645], ["O", 0.4554, 0.919, 0.1897], ["Ge", 0.5306, 0.7946, 0.6973], ["O", 0.5454, 0.9387, 0.6846], ["O", 0.7923, 0.5186, 0.7639], ["Ge", 0.3244, 0.2083, 0.0631], ["Ge", 0.9537, 0.2625, 0.738], ["O", 0.2086, 0.8977, 0.1462], ["O", 0.4457, 0.6144, 0.3579], ["O", 0.8987, 0.3191, 0.8634], ["O", 0.5385, 0.5325, 0.1519], ["O", 0.5625, 0.725, 0.0464], ["N", 0.3828, 0.3129, 0.1514]]}, "notes_on_the_results": {"known_limit": "Against 12 measured cases on GaN and SiC, ten of this method's conduction edges were within about 0.8 eV, as often high as low. MgO's was about 3 eV too low, and that of an oxide of Al and Ti 1.5 eV too high. So a change in the barrier for electrons between insulators was no better than predicting none. "}, "run_times": ["r²SCAN and HSE06 on the channel's crystal in our DFT code (8 atoms): 8 s on 16 vCPUs (Intel Xeon).", "melt, quench and vibrations of the glass with PET-MAD, 6 runs (117 atoms): 1,190 to 2,198 s each on 4 vCPUs (AMD EPYC, Intel Xeon).", "r²SCAN relaxation of the glass in our DFT code, 6 runs (117 atoms): 355 to 1,028 s each on 16 vCPUs (Intel Xeon).", "levels of the glass in our DFT code, once with HSE06 and twice with dielectric-dependent PBE0, 6 runs (117 atoms): 495 to 1,225 s each on 16 vCPUs (Intel Xeon).", "melt and quench of the insulator on the channel with PET-MAD, 10 runs (291 atoms): 670 to 5,398 s each on 16 vCPUs (AMD EPYC, Intel Xeon).", "r²SCAN relaxation of the stack in our DFT code, 10 runs (387 atoms): 245 to 1,407 s each on 16 vCPUs (Intel Xeon)."]}